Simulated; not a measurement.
{"formula": "Rb2PdF6", "space_group": "Fm-3m", "property": "point defect", "of": {"defect": "interstitial Li"}, "method": {"name": "HSE06 supercell at one k-point, with the atoms held where r²SCAN left them after a search in PBEsol, and corrected for its size", "program": "VASP 6.6.1, with our DFT code for the band gap and the permittivities, and pydefect 0.10.1 for the correction"}, "notes": ["Charges from +1 to −1 were calculated, in a supercell of 54 atoms whose images lie 10.5 Å apart. There, at one mean-value k-point, away from Γ, VASP relaxed seven defect structures with PBEsol, and then, with r²SCAN, the best at each charge that the defect held. A relaxation stops, often at its first step in the second functional, once it is predicted to gain under 4 meV more in the first or 8 meV in the second, and that gain is counted. One that runs out of steps may have up to 50 meV left. The size correction (after Kumagai and Oba) uses a static permittivity of 4.9.", "Only its likeliest places were calculated, so a lower one may have been missed. Only the nearest neighbours are listed, so longer bonds may be left out.", "In such a compound of Pd, HSE06's gap may be too wide as well as too narrow, and the levels' depths err with it.", "The remaining notes are on the crystal's structure and ground state.", "In our tests on compounds of Rh, Ir, Pd, Pt or Au with oxygen or a halogen, the gap in r²SCAN was typically 30 to 50% narrower than HSE06's, which may itself be too wide."], "caution": "Some of these results are doubtful; see the notes after them.", "structure": {"cell": {"a": 8.538}, "sites": [["Rb", "8c", 0.25, 0.25, 0.25], ["Pd", "4a", 0, 0, 0], ["F", "24e", 0.2246, 0, 0]], "relaxed_in": "r²SCAN", "starting_structure": "a calculated one from the Materials Project"}, "values": {"host_band_gap_eV": 4.61, "stable_charges": [1, 0], "further_charges_may_be_stable": true, "transition_levels": [{"charges": "+1/0", "above_valence_band_eV": 3.5, "below_conduction_band_eV": 1.11}]}, "ground_state": {"method": "r²SCAN", "program": "our DFT code", "energy_above_hull_meV_per_atom": 0, "magnetic_order": "none"}, "notes_on_the_results": {"notes": ["VASP then ran HSE06 on two of the defect's structures and on the perfect cell, with the atoms held. Those are the states that were stable in r²SCAN or might become so, and the hybrid hasn't tested any other charge. The valence-band top is the perfect cell's highest level, moved by r²SCAN's step from its k-point to the true top, and the gap of 4.6 eV is HSE06's by our DFT code.", "As the Fermi level rises through the gap, the defect's charge goes from +1 to 0. (+1/0) lies 3.50 eV above the valence-band top and 1.11 eV below the conduction-band bottom. No negative state was found to be stable in the gap (but no starting structure put a second electron into the first one's distortion).", "Counting from the valence-band top, the study from r²SCAN's energies, in the same gap, has (+1/0) at 2.38 eV. That study's energy at a charge of 0 isn't plain r²SCAN's, whose self-interaction tends to spread a carrier. The trapped electron's energy is taken from its orbital, as calculated in the same structure without that carrier.", "At a charge of +1, it has 6 F at 2.13 to 2.21 Å. At a charge of 0, with one unpaired electron and 69% of the atoms' spin on one Pd, it has 6 F at 1.89 to 2.23 Å.", "At a charge of 0, HSE06 leaves a force of 0.8 eV/Å, net of any in the perfect cell, on an atom, so that state might gain up to some tenths of an eV by relaxing. With self-interaction taken out, the study in r²SCAN traps an electron 2.23 eV from the conduction-band bottom, at a charge of 0. Methods can differ by half an eV or more on such a carrier, even on one structure.", "Another form of this crystal is 2 meV per atom lower, so this one may be unstable to a distortion that this supercell can't hold."], "on_the_method": {"known_error": "This sort of defect wasn't checked systematically, but donors' levels deeper than 0.1 eV were 0.3 eV from measured ones on average, and anion vacancies' 0.5 eV."}}, "run_times": {"this_property": ["Our DFT code, r²SCAN single point (9 atoms, 4×4×4 k-mesh): 6 s on 4 vCPUs (AMD EPYC).", "Our DFT code, HSE06 single point (9 atoms, 4×4×4 k-mesh): 11 s on 16 vCPUs (AMD EPYC).", "Our DFT code, r²SCAN single point with band energies (9 atoms, 5×5×5 k-mesh, bands at 4 k-points): 7 s on 4 vCPUs (AMD EPYC).", "Our DFT code, r²SCAN DFPT Γ-point phonons, permittivity and Born charges with their ground state (9 atoms, 5×5×5 k-mesh, further k-points of its own for the field's response): 17 s on 16 vCPUs (AMD EPYC).", "pydefect, finite-size charge corrections, 18 runs: 2 to 3 s each on 4 vCPUs (AMD EPYC), summing to 39 s.", "Its runs, timed or not, include those on the perfect crystal, and the semilocal search for the defect's structures."]}}